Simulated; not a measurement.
{"formula": "SrCu5Zn7", "space_group": "Imm2", "property": "relaxed structure and formation energy", "method": {"name": "r²SCAN", "program": "dft", "known_error": "On alloys and other crystals with few anions or none in our tests, it missed measured formation enthalpies by 0.05 eV per atom and volumes by 1.5% on average. Its competing phases and elements may have used any of our builds. Put on one zero, their energies agreed within 0.13 meV per atom in nine of ten, but about one magnetic run in fifty ended in another state."}, "notes": ["A learned potential took the relaxation's first steps, and DFT finished it. No distortion of lower symmetry was looked for, except any that an order of spins or orbitals brings, so the crystal may be unstable against one.", "The hull is built from a list of measured and predicted phases of these elements, in the same method. Most of those were relaxed by a learned potential and then loosely by DFT, which in a few left the potential's cell as it was.", "In our tests the cohesive energies of 22 transition metals missed by 0.4 eV per atom on average, and a compound carries its elements' errors in proportion.", "The states at the Fermi level are averaged over about 0.1 eV.", "A label such as Cu1 counts that element's sites, in the structure's order.", "The formation energy is relative to fcc Sr (ferromagnetic in r²SCAN, unlike the real metal; the moments lower that metal by about 8 meV per Sr atom), fcc Cu and hcp Zn.", "Our list of phases has no other structure of this formula, so none was compared."], "structure": {"cell": {"a": 4.881, "b": 8.882, "c": 8.816}, "sites": [["Sr", "2a", 0, 0, 0], ["Cu", "2b", 0, 0.5, 0.2684], ["Cu", "8e", 0.25, 0.2499, 0.2556], ["Zn", "2a", 0, 0, 0.3559], ["Zn", "2a", 0, 0, 0.6527], ["Zn", "2b", 0, 0.5, 0.7397], ["Zn", "4d", 0, 0.2713, 0.5038], ["Zn", "4d", 0, 0.3535, 0.011]], "relaxed_in": "r²SCAN", "before_relaxation": {"source": "a calculated one from the Alexandria database", "space_group": "Imm2", "cell": {"a": 4.93, "b": 9.039, "c": 8.978}, "sites": [["Sr", "2a", 0, 0, 0], ["Cu", "2b", 0, 0.5, 0.2705], ["Cu", "8e", 0.2498, 0.2501, 0.255], ["Zn", "2a", 0, 0, 0.3572], ["Zn", "2a", 0, 0, 0.6521], ["Zn", "2b", 0, 0.5, 0.7385], ["Zn", "4d", 0, 0.2738, 0.5031], ["Zn", "4d", 0, 0.3543, 0.0105]]}}, "values": {"formation_energy_eV_per_atom": -0.124, "energy_above_hull_meV_per_atom": 50, "cohesive_energy_eV_per_atom": 2.55, "band_gap_eV": 0.0, "states_at_fermi_level_per_eV_per_atom": 0.37, "unenhanced_sommerfeld_coefficient_mJ_per_K2_per_mol_of_atoms": 0.86, "density_g_per_cm3": 7.5, "volume_Å3_per_atom": 14.7, "magnetic_order": "none", "dimensions_of_bonding": 3, "is_polar": true, "nearest_neighbours_Å": {"Cu–Cu": 2.44, "Cu–Zn": 2.51, "Zn–Zn": 2.6, "Sr–Zn": 3.06}, "neighbours": {"Sr": "10 Zn at 3.06 to 3.23 Å and 10 Cu (2 at 3.18, 4 at 3.33 and 4 at 3.39 Å)", "Cu1": "4 Cu at 2.54 Å, 6 Zn (2 at 2.62, 2 at 2.64 and 2 at 2.90 Å) and 2 Sr at 3.18 Å [distorted icosahedron]", "Cu2": "3 Cu (2 at 2.44 and 1 at 2.54 Å), 7 Zn at 2.51 to 2.72 Å and 2 Sr at 3.33 and 3.39 Å [icosahedron]", "Zn1": "9 Zn (5 at 2.62 to 2.74 and 4 at 3.09 Å), 4 Cu at 2.68 Å and 1 Sr at 3.14 Å", "Zn2": "7 Zn (1 at 2.62, 2 at 2.74 and 4 at 3.04 Å), 6 Cu (2 at 2.64 and 4 at 2.69 Å) and 1 Sr at 3.06 Å", "Zn3": "4 Cu at 2.54 Å, 6 Zn (2 at 2.65, 2 at 2.72 and 2 at 2.91 Å) and 2 Sr at 3.23 Å [distorted icosahedron]", "Zn4": "5 Cu (2 at 2.51, 2 at 2.54 and 1 at 2.90 Å), 5 Zn (2 at 2.68, 2 at 2.74 and 1 at 2.91 Å) and 2 Sr at 3.18 Å [distorted icosahedron]", "Zn5": "8 Zn at 2.60 to 3.09 Å, 5 Cu (1 at 2.62, 2 at 2.64 and 2 at 2.72 Å) and 1 Sr at 3.14 Å"}, "lowest_mixture_of_other_formulas": [{"formula": "SrCu4Zn9", "space_group": "I4/mcm", "share_of_atoms": 0.606, "formation_energy_eV_per_atom": -0.194, "structure_is_by_analogy": true}, {"formula": "SrCu2Zn3", "space_group": "Cmcm", "share_of_atoms": 0.202, "formation_energy_eV_per_atom": -0.209, "structure_is_from": "Alexandria"}, {"formula": "Cu3Zn", "space_group": "I4/mmm", "share_of_atoms": 0.192, "formation_energy_eV_per_atom": -0.076, "structure_is_by_analogy": true}], "energy_above_that_mixture_meV_per_atom": 50}, "notes_on_the_results": {"notes": ["No lower state came from starting with parallel spins."]}, "run_times": {"relaxation_and_ground_state": ["The learned potential PET-MAD, first guess at the structure, which DFT may not use (13 atoms): 15 s on 4 vCPUs (AMD EPYC).", "r²SCAN single point, 4 runs (13 atoms): from 17 s (160 k-points, light settings) to 36 s (160 k-points, spin-polarised, light settings) on 4 vCPUs (AMD EPYC), summing to 98 s.", "r²SCAN single point (13 atoms, 500 k-points): 16 s on 16 vCPUs (AMD EPYC).", "r²SCAN relaxation (13 atoms, 180 k-points, 6 steps): 18 s on 16 vCPUs (AMD EPYC).", "r²SCAN single point with band energies (13 atoms, 256 k-points, bands at 228 k-points): 32 s on 16 vCPUs (AMD EPYC).", "Together these used 25 vCPU-minutes."]}}